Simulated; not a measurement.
{"material": "amorphous La₃₆Si₃₄Al₃₀ oxynitride with 15% N", "nominal_atomic_percent": {"Al": 11.75, "La": 14.1, "N": 9.13, "O": 51.71, "Si": 13.32}, "how_its_cells_were_made": "The learned potential PET-MAD-S 1.6 cooled 6 melts of about 99 atoms (starting temperature 3800 to 4200 K) at 85 to 91 K/ps, with its pressure corrected to DFT's, to 45% of their starting temperature, and then to 300 K in a few ps. VASP, in r²SCAN+rVV10 without spin, then relaxed each glass's atoms and volume at 0 K. Springs kept the hot anions from pairing. So fast a quench leaves more disorder than a real glass has, and the composition may really crystallise or unmix.", "cell": "Number 1 of 6. One cell's values scatter about the glass's.", "atoms_in_the_cell": {"Al": 11, "La": 14, "N": 9, "O": 50, "Si": 13}, "structure": {"method": "A learned potential's quench, last relaxed in r²SCAN+rVV10 by our DFT code.", "cubic_cell_side_angstrom": 11.198, "positions_angstrom": {"Al": [[0.82, 6.1, 1.85], [7.85, 3.66, 4.48], [7.13, 6.5, 4.02], [0.32, 5.74, 9.14], [10.13, 5.73, 4.66], [5.33, 10.98, 7.77], [4.47, 2.13, 6.98], [7.4, 8.58, 6.51], [2.66, 3.82, 9.21], [3.03, 10.17, 9.26], [2.72, 6.82, 10.37]], "La": [[8.48, 10.53, 9.02], [0.35, 8.41, 7.39], [8.49, 5.08, 7.45], [4.05, 7.77, 4.4], [5.82, 10.83, 3.4], [9.24, 8.92, 3.72], [0.36, 8.96, 0.17], [4.09, 5.51, 1.49], [11.01, 1.31, 8.59], [2.25, 11.0, 5.55], [6.49, 7.15, 9.75], [10.75, 0.7, 2.39], [7.71, 3.18, 10.81], [1.47, 3.44, 3.98]], "N": [[8.32, 5.38, 4.93], [1.5, 2.75, 10.37], [8.89, 0.79, 7.02], [4.8, 10.66, 9.47], [10.72, 2.88, 1.3], [7.05, 9.71, 10.74], [8.64, 4.78, 1.22], [4.44, 7.42, 10.91], [10.67, 7.43, 4.86]], "O": [[6.29, 3.57, 3.74], [1.86, 6.98, 0.71], [8.99, 1.42, 9.88], [7.69, 3.02, 6.11], [4.33, 2.45, 5.25], [1.64, 6.64, 3.37], [11.16, 4.91, 10.61], [6.02, 1.0, 0.37], [1.87, 8.58, 5.17], [10.57, 9.71, 9.3], [2.42, 9.41, 7.83], [3.16, 5.14, 10.2], [2.69, 9.33, 10.89], [9.45, 9.81, 1.1], [7.24, 9.38, 2.28], [3.9, 0.46, 7.01], [7.39, 7.24, 7.63], [3.72, 8.18, 2.21], [10.49, 6.93, 1.33], [9.03, 2.92, 3.34], [10.29, 6.39, 8.11], [4.79, 1.76, 2.65], [9.04, 9.38, 6.33], [3.43, 1.41, 0.47], [6.97, 0.7, 5.03], [2.04, 0.42, 9.47], [1.59, 4.48, 1.48], [1.4, 4.65, 8.1], [0.03, 4.69, 5.68], [7.29, 4.95, 9.5], [6.92, 8.08, 4.9], [5.52, 6.27, 3.37], [1.33, 7.19, 9.34], [5.28, 3.48, 0.66], [3.86, 3.16, 8.18], [6.18, 1.42, 7.47], [3.66, 4.02, 3.33], [8.17, 7.54, 0.35], [0.96, 0.33, 0.59], [4.2, 9.99, 4.59], [1.2, 2.5, 6.51], [0.42, 9.1, 2.95], [0.04, 10.8, 6.64], [4.79, 10.07, 0.96], [9.76, 11.11, 4.45], [10.33, 3.47, 7.89], [1.3, 1.28, 3.75], [10.7, 4.96, 3.08], [8.31, 6.95, 2.78], [6.52, 9.82, 7.34]], "Si": [[8.93, 6.43, 1.38], [4.83, 1.98, 1.0], [7.47, 1.44, 6.38], [9.71, 10.91, 6.05], [0.44, 3.83, 7.0], [9.71, 3.89, 2.2], [0.85, 7.95, 4.05], [7.96, 9.18, 0.85], [2.0, 1.2, 10.9], [5.65, 10.66, 10.89], [4.82, 3.01, 3.82], [0.64, 3.72, 0.3], [3.89, 8.71, 0.69]]}}, "density": {"method": "The volume that VASP's r²SCAN+rVV10 gave after the learned potential's quench.", "known_error": "It was 4% from the measured density (root mean square) in 45 oxide glasses and dense films.", "g_per_cm3": 4.18}, "thermal_conductivity": {"method": "Calculated by the harmonic theory of Allen and Feldman, in r²SCAN+rVV10 without spin, by our plane-wave PAW DFT code. That relaxed the cell's atoms again at its volume, to 0.003 eV/Å, and found its force constants by perturbation theory, at 500 eV and Γ. They were interpolated to 4×4×4 wavevectors, with the long-ranged forces of the Born charges. A mode's diffusivity sums its couplings to the others by the heat flux, and we gave that sum's delta function a Gaussian's standard deviation of 1.3 meV, which is four spacings of the lower half of the modes. The modes have Bose–Einstein statistics, and the structure is frozen at every temperature. Anharmonicity, the long free paths of sound waves, any electrons' heat and a film's interfaces are left out.", "known_error": "It usually reads low, and it failed its check on films. For about 55 bulk oxide glasses at room temperature, it gave a median 0.8 of the measured value, and 0.65 to 1.1 for eight in ten. About a quarter of those were measured as diffusivities, which we multiplied by our own heat capacities. For 19 oxide and nitride films the median was 0.8 too, but that range was 0.5 to 1.6, and it predicted the changes between one laboratory's films no better than assuming none. In–Zn and In–Ga–Zn oxides read 0.45 to 0.75, and no oxide of Hf or Zr could be checked. Other temperatures are nearly unchecked, and the cold values can be much lower still, as Si₃N₄'s was at 100 K.", "at_300_k_w_per_m_k": 0.726, "along_x_y_and_z_at_300_k_w_per_m_k": [0.687, 0.777, 0.713], "by_temperature_w_per_m_k": {"100 K": 0.365, "150 K": 0.505, "200 K": 0.605, "250 K": 0.675, "300 K": 0.726, "400 K": 0.792, "500 K": 0.831, "600 K": 0.856}}, "dielectric_response": {"method": "Perturbation theory in r²SCAN+rVV10 by our DFT code, on a shifted 2×2×2 mesh, with the ions' part from the harmonic modes at Γ. One soft mode can dominate that part in a cell.", "known_error": "These weren't themselves checked against measurements. In 356 oxide cells both constants were a median 2% above those of a method in VASP, whose static constant erred by about 25% against measured oxides. That one was 1.6 to 1.8 times too high for five of nine films with much La or Zr, and only 0.4 to 0.6 of the four highest measured constants, those of Nb₂O₅, SrTa₂O₆, LaLuO₃ and a bismuth borate.", "electronic_dielectric_constant": 3.31, "static_dielectric_constant": 14.0, "mean_born_charges_e": {"Al": 2.7, "La": 3.95, "N": -2.38, "O": -2.09, "Si": 3.12}}, "run_times": ["r²SCAN+rVV10 relaxation, perturbation theory with a field and Allen–Feldman sums in our DFT code (97 atoms): 497 s on 16 vCPUs (AMD EPYC)."]}